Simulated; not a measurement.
{"formula": "Y3CoSn2", "space_group": "Pnma", "property": "Mössbauer parameters", "of": {"nucleus": "119Sn"}, "method": {"name": "r²SCAN", "program": "dft", "known_error": "In our tests its isomer shifts missed 27 measured ones by 0.12 mm/s on average, and its splittings were typically a quarter off, and too large for tin(II)."}, "notes": ["The parameters are for atoms at rest. Velocities are for the γ ray of 23.87 keV. The splitting has the sign of eQVzz, for the excited level's tabulated quadrupole moment Q of −132 mb (Stone, IAEA, INDC(NDS)-0833, 2021). A site's number counts its element's sites in the structure's order.", "The hyperfine field rests on the calculated magnetic order, leaves out its orbital and dipolar parts, and isn't given as a value. At Sb in Pd₂MnSb it was 15% too large (Phys. Rev. C 13, OSTI 7362589).", "The isomer shift is against CaSnO₃ or SnO₂, from the density at the nucleus by a straight line that is fitted to the measured shifts of 27 sites. How well it ranks similar crystals hasn't been tested.", "Spin–orbit coupling is left out, which can move the gradients at and beside Sn. In our tests it moved some heavy elements' by next to nothing, and Bi's in Bi₂Se₃ by over half.", "The gradients are those of the magnetic state, whose order, uneven filling of the orbitals or slight distortion can give a site a gradient or an asymmetry that the structure's symmetry forbids.", "The remaining notes are on the crystal's structure and ground state.", "r²SCAN puts the magnetic metals Cr, Fe and Co too low in energy beside many of their compounds, so one that has been made can seem unstable, most of all where that element is among its competing phases.", "r²SCAN can give a metal moments that are too large, or that the real one lacks, and can choose the wrong order."], "structure": {"cell": {"a": 12.101, "b": 4.422, "c": 11.447}, "sites": [["Y", "4c", 0.0516, 0.25, 0.1339], ["Y", "4c", 0.2334, 0.25, 0.7974], ["Y", "4c", 0.373, 0.25, 0.0588], ["Co", "4c", 0.1271, 0.25, 0.3774], ["Sn", "4c", 0.3123, 0.25, 0.4996], ["Sn", "4c", 0.4923, 0.25, 0.8187]], "relaxed_in": "r²SCAN", "starting_structure": "a calculated one from the Alexandria database"}, "values": {"sites": {"Sn1": {"isomer_shift_mm_per_s": 1.73, "quadrupole_splitting_mm_per_s": -0.44, "Vzz_1e21_V_per_m2": 5.27, "asymmetry": 0.21, "Vzz_axis": "along c", "contact_hyperfine_field_T": null}, "Sn2": {"isomer_shift_mm_per_s": 1.72, "quadrupole_splitting_mm_per_s": -0.2, "Vzz_1e21_V_per_m2": 2.17, "asymmetry": 0.75, "Vzz_axis": "at 88° to its shortest bond (to Co)", "contact_hyperfine_field_T": null}}, "mean_isomer_shift_mm_per_s": 1.73}, "ground_state": {"method": "r²SCAN", "program": "dft", "energy_above_hull_meV_per_atom": 71, "magnetic_order": "ferrimagnetic"}, "notes_on_the_results": {"notes": ["At Sn1 the calculation gives a contact hyperfine field of +2.6 T, counted as positive along the crystal's net spin moment.", "At Sn2 the calculation gives a contact hyperfine field of +13.0 T, counted as positive along the crystal's net spin moment.", "By Löwdin's projections, Sn1's valence shell holds 1.37 s and 3.40 p electrons, of which the p orbital along the axis of Vzz holds 1.12 electrons, and the two across it 1.14 each on average; Sn2's valence shell holds 1.34 s and 3.40 p electrons, of which the p orbital along the axis of Vzz holds 1.13 electrons, and the two across it 1.14 each on average. These counts move charge from anions to cations, so they compare only between sites with like neighbours, and to about 0.03 electron. In our tests an imbalance of under 0.2 electron followed the gradient poorly. In a few test crystals an s electron was worth about +3.6 mm/s of shift, and a p electron −0.4."]}, "run_times": {"this_property": ["r²SCAN single point with electric field gradients, 2 runs (24 atoms, spin-polarised): 79 s (144 k-points) and 2.8 min (320 k-points) on 16 vCPUs (AMD EPYC).", "r²SCAN single point (24 atoms, 160 k-points, spin-polarised): 2.1 min on 16 vCPUs (AMD EPYC).", "Together these used 99 vCPU-minutes."]}}